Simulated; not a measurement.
{"formula": "Ba3MgTaNbO9", "space_group": "P3m1", "property": "band gap", "method": {"name": "HSE06, without phonons or spin–orbit coupling, but for the values that name the coupling", "program": "dft"}, "notes": ["HSE06's band edges were sought on its k-mesh, at points where the ground state's bands lie at or near their edges, and where its own levels pointed to a narrower gap. So a place that symmetry doesn't fix is usually taken from those bands, and is only rough.", "The change that spin–orbit coupling makes to the gap is from HSE06 made self-consistent with it.", "Coordinates of k are in the reciprocal axes of the conventional cell."], "values": {"band_gap_eV": 4.52, "gap_type": "indirect", "valence_top_at": "A", "conduction_bottom_at": "Γ", "least_direct_gap_eV": 4.73, "least_direct_gap_at": "near k = (0, 0, 0.1)", "band_gap_with_spin_orbit_eV": 4.49, "least_direct_gap_with_spin_orbit_eV": 4.65}, "structure": {"cell": {"a": 5.783, "c": 7.101}, "sites": [["Ba", "1a", 0, 0, 0], ["Ba", "1b", "1/3", "2/3", 0.3362], ["Ba", "1c", "2/3", "1/3", 0.667], ["Mg", "1a", 0, 0, 0.5028], ["Ta", "1b", "1/3", "2/3", 0.8237], ["Nb", "1c", "2/3", "1/3", 0.1797], ["O", "3d", 0.1718, 0.8282, 0.6748], ["O", "3d", 0.4993, 0.5007, 0.9996], ["O", "3d", 0.8282, 0.1718, 0.3249]], "relaxed_in": "r²SCAN", "starting_structure": "a calculated one from the Materials Project"}, "ground_state": {"method": "r²SCAN", "program": "dft", "energy_above_hull_meV_per_atom": 0, "band_gap_eV": 3.53, "band_gap_with_spin_orbit_eV": 3.49, "magnetic_order": "none"}, "notes_on_the_results": {"on_the_method": {"known_error": "In our tests on 35 oxides of early transition metals to which it gave over 4 eV, HSE06's gap was always wider than the measured one, mostly an edge of absorption, by 1.0 eV on average."}}, "run_times": {"this_property": ["HSE06 single point with band energies, 2 runs (15 atoms): 11 s (18 k-points, bands at 1 k-point) and 19 s (36 k-points, bands at 3 k-points) on 16 vCPUs (AMD EPYC).", "HSE06+SOC single point with band energies (15 atoms, 18 k-points, bands at 1 k-point): 91 s on 16 vCPUs (AMD EPYC).", "Together these used 32 vCPU-minutes."]}}